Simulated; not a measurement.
{"formula": "MnFe2O4", "space_group": "Fd-3m", "property": "a structure, formation energy and energy above competing phases from up to four learned potentials", "method": {"name": "a look by learned potentials, starting from the crystal as relaxed in r²SCAN+U (U = 1.7 eV on Mn and 2.5 eV on Fe)", "program": "UPET 0.3.1; MACE 0.3.16; ASE 3.30", "run_in": "the learned potential PET-OMATPES", "as_run": ["Learned potentials relaxed the crystal again, with its symmetry kept, so the structure and all values here come from their relaxations and not from DFT's. They give no moments and no gap. This is PET-OMATPES's structure."], "in_general": "Up to four learned potentials, and not DFT, relax the crystal, its elements and its likeliest competing phases: PET-MAD 1.6 and PET-OMATPES, which learned r²SCAN, and PET-OMat and MACE-MPA-0, which learned PBE. The first that suits it gives the values. None has dispersion or tells magnetic orders apart. For nine in ten dense, nonmagnetic crystals, volume was within 1% of r²SCAN's, and energy above competing phases within 25 meV per atom. ASE relaxes each structure, and our own scripts compare their energies. A gas is taken as a solid, with a fixed correction to r²SCAN's gas in the potentials that learned that functional.", "caveats": ["It is calculated as a normal spinel, with all the Mn on the tetrahedral sites. Real samples are partly inverted."]}, "notes": ["potential | learned from | space group | volume (Å³ per atom) | formation energy (eV per atom) | height above the lowest mixture (meV per atom) | height above the formula's lowest other listed structure (meV per atom)", "Fixed settings of the potentials' relaxations of a crystal and its competing phases, unless a run says otherwise: BFGS moves the atoms and the cell together, in steps of up to 0.15 Å, until the forces are under 0.003 eV/Å or ten energies in a row lie within 0.04 meV per atom. It stops after 300 steps, or fewer in a cell of over 20 atoms, and has then settled only if its energy moved by under 2 meV per atom in the last fifth of those steps."], "values": {"volume_in_a_learned_potential_at_its_own_relaxed_structure_in_Å³_per_atom": 10.73, "formation_energy_in_a_learned_potential_at_its_own_relaxed_structures_in_eV_per_atom": -1.679, "energy_above_competing_phases_in_a_learned_potential_at_its_own_relaxed_structures_in_meV_per_atom": 27}, "structure": {"origin_choice": 2, "cell": {"a": 8.532}, "sites": [["Mn", "8a", 0.125, 0.125, 0.125], ["Fe", "16d", 0.5, 0.5, 0.5], ["O", "32e", 0.2613, 0.2613, 0.2613]], "relaxed_in": "r²SCAN+U (U = 1.7 eV on Mn and 2.5 eV on Fe)", "starting_structure": "a measured one from the Crystallography Open Database"}, "notes_on_the_results": {"notes": ["Learned potentials relaxed the crystal again, with its symmetry kept, so the structure and all values here come from their relaxations and not from DFT's. They give no moments and no gap. This is PET-OMATPES's structure.", "Relaxed MnFe₂O₄: space group Fd-3m, 14 atoms in the primitive cell, 10.73 Å³ per atom, 5.10 g/cm³", "{\"group\": \"Fd-3m\", \"origin\": 2, \"cell\": {\"a\": 8.438}, \"sites\": [[\"Mn\", \"8a\", 0.125, 0.125, 0.125], [\"Fe\", \"16d\", 0.5, 0.5, 0.5], [\"O\", \"32e\", 0.2636, 0.2636, 0.2636]]}", "Neighbours: Mn has 4 O at 2.03 Å [MnO₄ tetrahedron]. Fe has 6 O at 2.00 Å [FeO₆ octahedron, angles 83 to 97°]. O has 3 Fe at 2.00 Å and 1 Mn at 2.03 Å. The shortest Fe–Fe distance is 2.98 Å, Mn–Fe 3.50 Å and Mn–Mn 3.65 Å.", "PET-OMATPES | r²SCAN | Fd-3m | 10.73 | −1.679 | 27 | 6", "PET-OMat | PBE | Fd-3m | 11.67 | not given | not given | −78", "MACE-MPA-0 | PBE | Fd-3m | 11.81 | not given | not given | −64", "Each potential's energies are on its own scale. It relaxed the elements too, and the listed phases that were likeliest to compete: 14 compounds of other formulas and one other structure of this formula. In PET-OMATPES the energy above these competing phases is 27 meV per atom, which is the height above the mixture.", "PET-MAD is left out, since it learned from calculations without spin. PET-OMat and MACE-MPA-0 learned the oxides and fluorides of Fe and Mn with a Hubbard U and the metal without, so those energies can't be compared. Given the above, the following numbers count as no result, and can be far off. PET-MAD gave a volume of 9.04 Å³ per atom, a formation energy of −1.533 eV per atom, a height of 33 meV per atom above the lowest mixture and a height of −33 meV per atom above the formula's lowest other listed structure. PET-OMat gave a formation energy of −0.508 eV per atom and a height of 1 meV per atom above the lowest mixture. MACE-MPA-0 gave a formation energy of −0.427 eV per atom and a height of −9 meV per atom above the lowest mixture.", "In PET-OMATPES, the lowest mixture is 67% Fe₃O₄ (space group Fd-3m) and 33% Mn₃O₄ (space group I4_1/amd), by atoms. In PET-OMat and MACE-MPA-0, it is 63% Fe₂O₃ (from the Materials Project, space group R-3c), 33% Mn₃O₄ (space group I4_1/amd) and 3% elemental Fe (space group Im-3m), by atoms. In PET-MAD, it is 70% Fe₂O₃ (from the Materials Project, space group R-3c), 26% Mn₂₃FeO₃₂ (from the Materials Project, space group P2/m, relaxed from P-1) and 4% elemental Mn (space group I-43m), by atoms. In each potential, the formula's lowest other listed structure is MnFe₂O₄ (from the Materials Project, space group Imma).", "PET-OMATPES learned plain r²SCAN, with no Hubbard U and no fitted references, so its energies aren't on the scale of a ground state in r²SCAN+U. In PET-OMat and MACE-MPA-0, which learned PBE, the volume is at least 8% larger than in PET-OMATPES, which learned r²SCAN, where about 2% is usual.", "Relaxing the crystal took 8 steps in PET-OMATPES (from PET-OMat's result), 5 steps in PET-OMat and 7 steps in MACE-MPA-0."]}, "run_times": {"this_calculation": ["The learned potentials MACE-MPA-0, PET-MAD, PET-OMat and PET-OMATPES, relaxation in each, 22 runs: from 19 s (14 atoms) to 82 s (56 atoms) on 4 vCPUs, summing to 11 min."]}}